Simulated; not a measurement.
{"formula": "PON", "space_group": "I2_12_12_1", "property": "phonon spectrum", "method": {"name": "harmonic phonons by finite displacements in r²SCAN", "program": "The DFT code for the forces and phonopy 4.13 for the dynamical matrices, with our own scripts for the force constants, their interpolation and the sums", "known_error": "In our tests of r²SCAN on insulators without moments, the highest optical frequency at Γ, without any longitudinal shift, was typically 1.3% from the measured one (91 crystals) and the entropy at 298 K 1.2% (62), with nine in ten within about 6 and 4%, but one soft polar mode was 30% too low. Those tests had phonopy's usual interpolation, and not this one, which hasn't been tested against measurement. It's least sure for the softest sound waves, which it can make too stiff or too soft, and so for the displacements, above all in layers, chains or molecules."}, "notes": ["The force constants are from frozen waves at 12 distinct wavevectors, on a superlattice that is at least 13 Å across.", "The LO–TO splitting is from Born charges and ε∞ found by perturbation theory with r²SCAN.", "The optical frequencies at Γ are without the shift of the longitudinal modes.", "The sums over the modes are given whether or not the crystal survives to each temperature, and leave out anharmonicity and thermal expansion.", "An instability between the calculated wavevectors could be missed, as could a weak one to a uniform strain.", "The Debye temperature is that of a Debye spectrum with the same mean frequency, and can lie far from the usual one, which rests on the sound waves.", "Wavevectors q are in the reciprocal axes of the conventional cell.", "The remaining notes are on the crystal's structure and ground state.", "The gap in r²SCAN is typically 20 to 30% too narrow, by our tests."], "values": {"has_imaginary_modes": false, "highest_frequency_cm-1": 1466, "optical_frequencies_at_gamma_cm-1": [229, 231, 441, 465, 485, 513, 532, 549, 753, 813, 919, 933, 973, 1259, 1283], "highest_longitudinal_frequency_at_gamma_cm-1": 1466, "frequencies_at_zone_boundary_cm-1": {"q = (0, 0, 1)": [72, 100, 352, 366, 377, 381, 403, 412, 478, 482, 675, 697, 808, 915, 979, 1126, 1253, 1368], "q = (1/2, 0, 1/2)": [86, 90, 274, 293, 325, 390, 416, 464, 493, 552, 569, 754, 809, 952, 973, 1075, 1258, 1322], "q = (0, 1/2, 1/2)": [90, 92, 266, 286, 353, 388, 404, 477, 488, 522, 591, 787, 846, 868, 921, 1016, 1332, 1402], "q = (1/2, 1/2, 0)": [158, 161, 281, 294, 336, 350, 422, 423, 497, 513, 681, 712, 870, 887, 964, 988, 1346, 1351]}, "dispersion_cm-1": {"(ζ, 0, 0)": {"ζ = 0": [0, 0, 0, 229, 233, 441, 465, 485, 532, 549, 577, 753, 813, 933, 973, 1117, 1259, 1283], "ζ = 1/4*": [70, 100, 126, 247, 249, 413, 454, 472, 536, 541, 591, 743, 818, 944, 968, 1108, 1262, 1291], "ζ = 1/2": [92, 204, 228, 296, 299, 326, 440, 464, 527, 529, 616, 715, 825, 949, 969, 1093, 1257, 1320], "ζ = 3/4*": [88, 187, 303, 303, 359, 367, 415, 443, 499, 503, 659, 686, 826, 926, 979, 1106, 1255, 1353], "ζ = 1": [72, 100, 352, 366, 377, 381, 403, 412, 478, 482, 675, 697, 808, 915, 979, 1126, 1253, 1368]}, "(0, ζ, 0)": {"ζ = 0": [0, 0, 0, 231, 234, 441, 465, 485, 513, 549, 587, 780, 813, 919, 933, 973, 1283, 1466], "ζ = 1/4*": [64, 88, 126, 250, 253, 425, 463, 470, 511, 537, 594, 778, 848, 888, 924, 981, 1303, 1452], "ζ = 1/2": [90, 185, 235, 294, 303, 347, 455, 459, 505, 513, 619, 792, 805, 903, 920, 1007, 1323, 1417], "ζ = 3/4*": [99, 179, 288, 317, 357, 369, 433, 437, 490, 493, 651, 728, 805, 916, 958, 1066, 1301, 1382], "ζ = 1": [72, 100, 352, 366, 377, 381, 403, 412, 478, 482, 675, 697, 808, 915, 979, 1126, 1253, 1368]}, "(0, 0, ζ)": {"ζ = 0": [0, 0, 0, 229, 231, 441, 465, 513, 532, 549, 586, 753, 813, 919, 933, 1107, 1259, 1364], "ζ = 1/4*": [51, 56, 92, 238, 244, 441, 466, 502, 524, 540, 595, 761, 801, 920, 938, 1111, 1258, 1364], "ζ = 1/2": [76, 88, 186, 273, 287, 438, 470, 471, 498, 516, 617, 769, 783, 919, 955, 1118, 1256, 1366], "ζ = 3/4*": [76, 98, 278, 325, 346, 416, 429, 458, 475, 491, 647, 729, 801, 916, 973, 1124, 1254, 1367], "ζ = 1": [72, 100, 352, 366, 377, 381, 403, 412, 478, 482, 675, 697, 808, 915, 979, 1126, 1253, 1368]}}, "density_of_states": {"bin_width_cm-1": 100, "percent_of_modes": [3, 9, 10, 10, 16, 8, 4, 6, 7, 11, 4, 0, 2, 8, 1]}, "mean_frequency_cm-1": 620, "mean_frequency_by_element_cm-1": {"P": 615, "O": 565, "N": 680}, "debye_temperature_of_the_mean_frequency_K": 1189, "widest_gap_cm-1": 127, "branch_groups": [{"branches": 10, "range_cm-1": [0, 552], "kinetic_energy_percent": {"O": 37, "N": 34, "P": 29}}, {"branches": 6, "range_cm-1": [569, 1126], "kinetic_energy_percent": {"P": 46, "O": 36, "N": 17}}, {"branches": 2, "range_cm-1": [1253, 1466], "kinetic_energy_percent": {"N": 78, "P": 19}}], "zero_point_energy_meV_per_atom": 115.3, "vibrational_free_energy_meV_per_atom": {"50 K": 115, "100 K": 115, "200 K": 110, "298 K": 101, "600 K": 47, "1000 K": -74}, "vibrational_entropy_J_per_K_mol_atoms": {"50 K": 0.5, "100 K": 2.1, "200 K": 6.6, "298 K": 11.2, "600 K": 23.1, "1000 K": 34.2}, "isochoric_heat_capacity_J_per_K_mol_atoms": {"50 K": 1.2, "100 K": 3.9, "200 K": 9.5, "298 K": 13.6, "600 K": 20.2, "1000 K": 22.9}, "isochoric_specific_heat_at_298_K_J_per_g_K": 0.67, "mean_on_site_force_constant_N_per_m": {"P": 897, "O": 393, "N": 538}, "rms_displacement_along_one_axis_at_298_K_Å": {"P": 0.063, "O": 0.081, "N": 0.084}, "rms_displacement_along_one_axis_at_0_K_Å": {"P": 0.039, "O": 0.054, "N": 0.055}, "rms_displacement_by_axis_at_298_K_Å": {"P": {"a": 0.064, "b": 0.064, "c": 0.062}, "O": {"a": 0.084, "b": 0.075, "c": 0.085}, "N": {"a": 0.079, "b": 0.084, "c": 0.089}}}, "structure": {"cell": {"a": 4.449, "b": 4.777, "c": 7.024}, "sites": [["P", "4c", 0, 0.25, 0.1391], ["O", "4b", 0.25, 0.3749, 0], ["N", "4a", 0.144, 0, 0.25]], "relaxed_in": "r²SCAN", "starting_structure": "a calculated one from the Materials Project"}, "ground_state": {"method": "r²SCAN", "program": "dft", "energy_above_hull_meV_per_atom": 0, "magnetic_order": "none"}, "notes_on_the_results": {"notes": ["For the interpolation, each force constant, apart from the dipoles' part, which is summed by Ewald's method, is shared among its pair's periodic images, with weights that fall as the seventh power of their distance, and the shares are then adjusted to meet Born and Huang's conditions of rotational invariance and zero stress. That leaves the modes at the superlattice's own wavevectors as they were calculated.", "The zone's boundary is listed only where a wave doubles the cell. The softest mode there has 62% of its kinetic energy on N and 29% on P. N moves furthest.", "The dispersion's lines are in the reciprocal axes of the conventional cell, and run from Γ up to the wave that doubles the primitive cell. A point with * is interpolated, which is least sure for the lowest branches, and can make a real mode imaginary, or an imaginary one real. At ζ = 0 the longitudinal modes have their shift for that direction."]}, "run_times": {"this_property": ["r²SCAN single point, 101 runs: from 7 s (6 atoms, 128 k-points) to 28 s (24 atoms, 32 k-points) on 4 vCPUs (AMD EPYC), summing to 25 min.", "r²SCAN DFPT permittivity and Born charges with their ground state (6 atoms, 5×5×5 k-mesh, further k-points of its own for the field's response): 10 s on 4 vCPUs (AMD EPYC).", "phonopy, phonon spectrum and thermal properties from given force constants (6 atoms): 4 s on 4 vCPUs (Intel Xeon).", "phonopy, phonon spectrum and thermal properties from given force constants (6 atoms): 16 s on 1 vCPU (Intel Xeon).", "phonopy, phonon density of states from given force constants (6 atoms): 7 s on 1 vCPU (Intel Xeon).", "phonopy, phonon dispersion from given force constants (6 atoms): 1 s on 1 vCPU (Intel Xeon).", "Together these used 1.7 vCPU-hours."]}}